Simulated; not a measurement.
{"formula": "Sc3Co2Ge7", "space_group": "Cmmm", "property": "relaxed structure and formation energy", "method": {"name": "r²SCAN", "program": "dft", "known_error": "On alloys and other crystals with few anions or none in our tests, it missed measured formation enthalpies by 0.05 eV per atom and volumes by 1.5% on average. Its competing phases and elements may have used any of our builds. Put on one zero, their energies agreed within 0.13 meV per atom in nine of ten, but about one magnetic run in fifty ended in another state."}, "notes": ["A learned potential took the relaxation's first steps, and DFT finished it. No distortion of lower symmetry was looked for, except any that an order of spins or orbitals brings, so the crystal may be unstable against one.", "The hull is built from a list of measured and predicted phases of these elements, in the same method. Most of those were relaxed by a learned potential and then loosely by DFT, which in a few left the potential's cell as it was.", "In our tests the cohesive energies of 22 transition metals missed by 0.4 eV per atom on average, and a compound carries its elements' errors in proportion.", "The states at the Fermi level are averaged over about 0.1 eV.", "A label such as Sc1 counts that element's sites, in the structure's order.", "The formation energy is relative to hcp Sc (ferromagnetic in r²SCAN, unlike the real metal; the moments lower that metal by about 40 meV per Sc atom), ferromagnetic fcc Co (lower in r²SCAN than its usual form) and diamond Ge.", "Our list of phases has no other structure of this formula, so none was compared.", "r²SCAN puts the magnetic metals Cr, Fe and Co too low in energy beside many of their compounds, so one that has been made can seem unstable, most of all where that element is among its competing phases. In our tests, the formation energies of CoSb, Co₂P, Zr₂Co, HfCo₂, FeGe, FeSi and Cr₃Si lay about 0.1 to 0.2 eV per atom above measured ones, but those of Pt's alloys with Cr or Fe (CrPt₃, FePt, FePt₃ and Fe₃Pt) lay about as far below."], "structure": {"cell": {"a": 4.106, "b": 24.311, "c": 4.014}, "sites": [["Sc", "2a", 0, 0, 0], ["Sc", "4j", 0, 0.3161, 0.5], ["Co", "4i", 0, 0.1293, 0], ["Ge", "2c", 0.5, 0, 0.5], ["Ge", "4i", 0, 0.221, 0], ["Ge", "4i", 0, 0.4107, 0], ["Ge", "4j", 0, 0.0871, 0.5]], "relaxed_in": "r²SCAN", "before_relaxation": {"source": "a calculated one from the Alexandria database", "space_group": "Cmmm", "cell": {"a": 4.099, "b": 24.62, "c": 4.064}, "sites": [["Sc", "2a", 0, 0, 0], ["Sc", "4j", 0, 0.3163, 0.5], ["Co", "4i", 0, 0.1295, 0], ["Ge", "2c", 0.5, 0, 0.5], ["Ge", "4i", 0, 0.2206, 0], ["Ge", "4i", 0, 0.4118, 0], ["Ge", "4j", 0, 0.0873, 0.5]]}}, "values": {"formation_energy_eV_per_atom": -0.431, "energy_above_hull_meV_per_atom": 71, "cohesive_energy_eV_per_atom": 4.49, "band_gap_eV": 0.0, "states_at_fermi_level_per_eV_per_atom": 0.5, "unenhanced_sommerfeld_coefficient_mJ_per_K2_per_mol_of_atoms": 1.17, "density_g_per_cm3": 6.31, "volume_Å3_per_atom": 16.69, "magnetic_order": "none", "dimensions_of_bonding": 3, "is_polar": false, "nearest_neighbours_Å": {"Co–Ge": 2.23, "Sc–Ge": 2.87}, "neighbours": {"Sc1": "12 Ge (4 at 2.87, 4 at 2.92 and 4 at 2.99 Å) and 2 Co at 3.14 Å", "Sc2": "10 Ge at 3.01 to 3.12 Å and 4 Co at 3.16 Å", "Co": "5 Ge (1 at 2.23, 2 at 2.25 and 2 at 2.27 Å) and 5 Sc (1 at 3.14 and 4 at 3.16 Å)", "Ge1": "4 Sc at 2.87 Å and 8 Ge (4 at 2.95 and 4 at 2.96 Å) [cuboctahedron]", "Ge2": "1 Co at 2.23 Å, 2 Ge at 2.49 Å and 6 Sc (4 at 3.01 and 2 at 3.06 Å)", "Ge3 and Ge4": "2 Co at 2.25 to 2.27 Å (126 to 129° apart), 6 Ge at 2.87 to 2.96 Å and 4 Sc at 2.92 to 3.12 Å"}, "shortest_distances_of_other_pairs_Å": {"Sc–Sc": 3.81}, "lowest_mixture_of_other_formulas": [{"formula": "Sc4Co4Ge7", "space_group": "I4/mmm", "share_of_atoms": 0.625, "formation_energy_eV_per_atom": -0.565, "structure_is_from": "the Materials Project"}, {"formula": "Ge", "share_of_atoms": 0.208}, {"formula": "ScGe", "space_group": "Cmcm", "share_of_atoms": 0.167, "formation_energy_eV_per_atom": -0.895, "structure_is_from": "the Materials Project"}], "energy_above_that_mixture_meV_per_atom": 71}, "notes_on_the_results": {"notes": ["No lower state came from starting with parallel or opposed spins. The first, coarse run had moments, which died in the relaxation."]}, "run_times": {"relaxation_and_ground_state": ["The learned potential PET-OMat, first guess at the structure, which DFT may not use (12 atoms): 10 s on 4 vCPUs (AMD EPYC).", "r²SCAN single point, 9 runs (12 atoms): from 17 s (144 k-points, light settings) to 78 s (144 k-points, spin-polarised, light settings) on 4 vCPUs (Intel Xeon), summing to 6.0 min.", "r²SCAN single point, 5 runs: from 8 s (12 atoms, 528 k-points) to 25 s (24 atoms, 100 k-points, spin-polarised, light settings) on 16 vCPUs, summing to 84 s.", "r²SCAN relaxation, 3 runs (12 atoms): from 16 s (243 k-points, spin-polarised, 5 steps) to 17 s (528 k-points, 4 steps) on 16 vCPUs (AMD EPYC), summing to 50 s.", "r²SCAN single point with band energies (12 atoms, 240 k-points, bands at 207 k-points): 11 s on 16 vCPUs (AMD EPYC).", "Together these used 63 vCPU-minutes."]}}